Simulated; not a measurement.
{"material": "amorphous Sn₀.₇Nb₀.₃O₂.₁₅ on InP", "family": "amorphous insulators on silicon, germanium and other cubic channels", "design": {"channel": "InP", "host": "Sn", "guest": "Nb", "share": 0.3, "nitrogen": 0}, "what": "band alignment of amorphous Sn₀.₇Nb₀.₃O₂.₁₅ and InP(001), as the mean of 10 stacks", "method": "A stack is periodic, with two abrupt interfaces on InP(001), and has no native oxide, interlayer, hydrogen or fixed charge. Both of the channel's faces end in In. The insulator has just enough extra anions to take the electrons of the faces' cut bonds. The insulator was melted and quenched between the faces by the learned potential PET-MAD, with every mass set to 25 u, under restraints that keep the channel whole, its back bonds free of anions, the anions apart and the film unpolarised. Then r²SCAN relaxed it for up to about eight steps at one k-point, with the channel's inner planes held, and lined up the two sides by the potentials at their atoms. The insulator's edges are medians over 6 cells of the glass alone, which PET-MAD quenched and r²SCAN relaxed. They are from PBE0 with 1/ε∞ of exact exchange, in one snapshot of PET-MAD's zero-point and 300 K vibrations. The channel's edges are HSE06's at r²SCAN's lattice, with the valence edge raised as spin–orbit coupling raises r²SCAN's. The code is our DFT code, but for the channel's lattice and spin–orbit shift and the glass's ε∞, which are VASP's. The optical permittivity is from r²SCAN in VASP.", "check_against_measurements": {"summary": "This method failed its check, against internal photoemission from one group on 12 channels and photoemission from seven groups on silicon. Between channels, a change in the insulator's conduction edge over the channel's valence edge was 0.68 eV off (root mean square), where 0.5 was allowed and predicting no change gives 0.70. A change of insulator was 0.69 eV off for electrons, against 0.64, and 0.87 for holes, against 0.92. Without silica, both were about twice as far off as predicting no change. Against internal photoemission, the conduction edges of insulators other than silica lay 0.5 eV too low on silicon, on average, and 0.5 eV too high on germanium. Barriers for holes were 0.7 eV too high on average, and Al₂O₃'s and HfO₂'s on silicon 0.9 to 2.3 eV too high. Nine of the alloy channels weren't compared, SiGe among them. The channel's gap, which the barrier for electrons subtracts, is unchecked, as are the density, the permittivity and the bonds.", "properties": {}}, "caveats": ["The potential feels no long-range field, and it sets where the ions near the interface end up, and so the interface's dipole. Melting eight pairs again in r²SCAN moved their mean barriers by up to 0.7 eV, and the standard errors leave that out.", "A stack has a gap if r²SCAN gives it over 0.3 eV at its one k-point. The others are averaged in, and the mean is unsound if they are the majority.", "By our own rule, a cell is partly crystallised if its cations' strongest Bragg peak is over half a perfect crystal's. Glassy ones have 0.15 to 0.4 of it, and some lie between.", "The hybrid's gaps of these glasses can miss those of real films by about 2 eV either way. Silica's is 9.9 eV against a measured 8.9 (Afanas'ev and Stesmans, 2000)."], "percent_of_stacks_with_a_gap": 80.0, "channel_gap_ev": 1.329, "values": {"electron_barrier_ev": 0.341, "hole_barrier_ev": 2.61, "insulator_gap_ev": 4.28, "density_g_cm3": 5.064, "optical_permittivity": 3.768}, "standard_errors_of_sampling": {"electron_barrier_ev": 0.121, "hole_barrier_ev": 0.118, "insulator_gap_ev": 0.076, "density_g_cm3": 0.087, "optical_permittivity": 0.07}, "standard_deviation_between_stacks_ev": 0.357, "with_the_glass_edges_from": {"r2scan": {"electron_barrier_ev": -0.274, "hole_barrier_ev": 1.469}, "hse06": {"electron_barrier_ev": -0.013, "hole_barrier_ev": 2.27}, "dielectric_dependent_pbe0_at_rest": {"electron_barrier_ev": 0.379, "hole_barrier_ev": 2.797}}, "partly_crystallised_but_counted_with_the_rest": {"stacks": "0 of 10", "cells_of_the_glass": "0 of 6"}, "definitions": "The barrier for holes is the channel's valence edge less the insulator's, and that for electrons is the insulator's conduction edge less the channel's. By our own rule, the glass's valence edge passes over one filled level for every 20 anions, which in oxides usually puts it 0.2 to 0.7 eV under the highest, and with nitrogen can put it further. Its conduction edge passes over up to as many empty levels that are spread over fewer than ten atoms.", "run_times": ["r²SCAN and HSE06 on the channel's crystal in our DFT code (8 atoms): 28 s on 16 vCPUs (AMD EPYC).", "melt, quench and vibrations of the glass with PET-MAD, 6 runs (104 atoms): 2,108 to 2,240 s each on 4 vCPUs (AMD EPYC).", "r²SCAN relaxation of the glass in our DFT code, 6 runs (104 atoms): 143 to 1,644 s each on 16 vCPUs (AMD EPYC, Intel Xeon).", "levels of the glass in our DFT code, once with HSE06 and twice with dielectric-dependent PBE0, 6 runs (104 atoms): 312 to 938 s each on 16 vCPUs (AMD EPYC, Intel Xeon).", "melt and quench of the insulator on the channel with PET-MAD, 10 runs (248 atoms): 744 to 1,378 s each on 16 vCPUs (AMD EPYC, Intel Xeon).", "r²SCAN relaxation of the stack in our DFT code, 10 runs (248 atoms): 224 to 443 s each on 16 vCPUs (AMD EPYC, Intel Xeon)."]}